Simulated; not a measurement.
{"formula": "SrSn4Se6", "space_group": "P1", "property": "spontaneous polarisation and its reversal", "method": {"name": "r²SCAN+rVV10, with a search for a non-polar structure from which the Berry phase could be followed, at 0 K", "program": "The DFT code, with our own scripts for that search", "known_error": "In our tests on eight crystals a second program repeated the reference's energy within about 4 meV per atom, but those references all had sound paths to their crystals, and lay less than 200 meV per atom above them."}, "notes": ["The reference was relaxed with its symmetry held, and is given with its own axes, origin and order of sites.", "The search went on to far references, which take a large shear, or a shift of over 1.2 Å for some atom or 0.56 Å as a root mean square.", "Of four far references that were found, DFT was given only the two that a learned potential, PET-OMat, chose after relaxing each itself. No value here is the potential's.", "References were sought only in the crystal's primitive cell. An antipolar order that needs a larger cell wasn't tried, and could lie far lower, even below the crystal.", "Beside a near reference, a far one is taken for the top of the polar well only where a firm path with a low barrier leads to it.", "Where a cation has a lone pair, as Pb, Bi and Sn can, r²SCAN can greatly overstate the polar distortion, as it did in PbTiO₃ and Sn₂P₂S₆.", "Spin–orbit coupling, which the path leaves out, may narrow the gap along it, and if it closes the gap the polarisation doesn't hold."], "caution": "The crystal's structure or ground state is in some doubt; see the notes after the results.", "structure": {"cell": {"a": 6.179, "b": 6.301, "c": 9.284, "alpha": 73.21, "beta": 72.16, "gamma": 77.13}, "sites": [["Sr", "1a", 0, 0, 0], ["Sn", "1a", 0.3205, 0.7308, 0.3379], ["Sn", "1a", 0.4129, 0.2918, 0.6965], ["Sn", "1a", 0.8145, 0.6858, 0.7614], ["Sn", "1a", 0.9607, 0.3445, 0.3139], ["Se", "1a", 0.046, 0.496, 0.9907], ["Se", "1a", 0.2864, 0.7515, 0.6184], ["Se", "1a", 0.4747, 0.9706, 0.0785], ["Se", "1a", 0.5002, 0.3148, 0.3724], ["Se", "1a", 0.8498, 0.2819, 0.6992], ["Se", "1a", 0.8911, 0.7723, 0.3525]], "relaxed_in": "r²SCAN+rVV10", "starting_structure": "a calculated one from the Alexandria database"}, "values": {"spontaneous_polarisation_μC_per_cm2": null, "switching_barrier_upper_bound_meV_per_atom": null, "polar_well_depth_upper_bound_meV_per_atom": 45.6, "ideal_switching_field_upper_bound_MV_per_cm": null, "reference_energy_above_the_crystal_meV_per_atom": 45.6, "reference_structure": {"space_group": "P-1", "cell": {"a": 6.216, "b": 6.231, "c": 9.244, "alpha": 71.03, "beta": 75.77, "gamma": 77.89}, "sites": [["Sr", "1a", 0, 0, 0], ["Sn", "2i", 0.0603, 0.3172, 0.3016], ["Sn", "2i", 0.4468, 0.7414, 0.3099], ["Se", "1c", 0, 0.5, 0], ["Se", "1d", 0.5, 0, 0], ["Se", "2i", 0.009, 0.7476, 0.3382], ["Se", "2i", 0.4043, 0.7135, 0.617]]}}, "ground_state": {"method": "r²SCAN+rVV10", "program": "dft", "energy_above_hull_meV_per_atom": 90, "magnetic_order": "none"}, "notes_on_the_results": {"notes": ["No firm polarisation or barrier is given. The reference is a non-polar structure halfway to the reversed crystal, but it has no gap, or one under 0.15 eV, in r²SCAN+rVV10 (whose gaps are usually too narrow). Followed across the little gap that is left, its path gives a polarisation of 21.5 μC/cm² along [−0.4 −0.82 1] and a barrier of 45.6 meV per atom, which are too unsure to be given as values. Each atom is taken straight to a nearby place of its kind in the reversed copy, so routes on which a group turns far, and most on which layers slide, aren't tried.", "A far one, in space group Fmmm, lies 28.8 meV per atom above the crystal. It gives no polarisation, since it has no gap, or one under 0.15 eV, in r²SCAN+rVV10 (whose gaps are usually too narrow).", "A far one, in space group P-1, lies 39.9 meV per atom above the crystal. It gives no polarisation, since it has no gap, or one under 0.15 eV, in r²SCAN+rVV10 (whose gaps are usually too narrow).", "The remaining notes are on the crystal's structure and ground state.", "At its size, the gap in r²SCAN+rVV10 is typically 20 to 40% too narrow, by our tests, and can be under half the real one."]}, "run_times": {"this_property": ["r²SCAN+rVV10 relaxation, 8 runs (11 atoms): from 16 s (60 k-points, 6 steps) to 41 s (360 k-points, 4 steps) on 16 vCPUs (AMD EPYC), summing to 3.7 min.", "r²SCAN+rVV10 single point, 2 runs (11 atoms, 120 k-points): 11 to 13 s each on 16 vCPUs (AMD EPYC).", "r²SCAN+rVV10 single point with band energies, 7 runs (11 atoms): from 9 s (75 k-points, bands at 15 k-points) to 22 s (80 k-points, bands at 239 k-points) on 16 vCPUs (AMD EPYC), summing to 1.7 min.", "r²SCAN+rVV10 single point with Berry-phase polarisation, 10 runs (11 atoms): from 12 s (100 k-points) to 25 s (144 k-points) on 16 vCPUs (AMD EPYC), summing to 3.3 min.", "The learned potential PET-OMat, screening of polarisation-switching paths (11 atoms, 4 paths): 23 s on 4 vCPUs (AMD EPYC).", "r²SCAN+rVV10 single point with Berry-phase polarisation, stopped by an error, 2 runs (11 atoms, 100 k-points): 89 to 96 s each on 16 vCPUs (AMD EPYC).", "Together these used 3.3 vCPU-hours."]}}